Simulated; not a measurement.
{"reaction": "Al(OiPr)3 → Al(OH)(OiPr)2 + propene", "what": "Loss of an alkene from OiPr in triisopropoxoaluminium, in the gas", "ligands": {"OiPr": "isopropoxo", "OH": "hydroxo"}, "about": "Each species is calculated as one uncharged molecule in vacuum, in its lowest form found, whatever its form in a real solid, liquid or vapour. Molecules are chosen to fill series, and some have never been made.", "series": ["Loss of an alkene from OiPr in M(OiPr)3, in the gas", "Loss of an alkene from X in AlX3, in the gas", "Loss of an alkene from OiPr in Al(OiPr)Z2, in the gas"], "method": {"program": "The DFT code, in Gaussian basis sets, with all electrons and scalar relativity (X2C).", "structures": "Shapes, conformers and spins were searched with the learned potential OrbMol-v2. The lowest few of each spin were then relaxed in PBE0-D3(BJ), which also gave the harmonic vibrations. That used x2c-TZVPPall on C and H, and the energies' basis on other atoms.", "energies": "Single points on those structures, each with a search for lower electronic states, in x2c-TZVPPall (quadruple zeta from K on) with added diffuse functions, and with no counterpoise correction. Open shells are unrestricted, and so is a singlet where that lowers it. Each species has the spin that is lowest in ωB97M-V, which is the main method. ωB97M(2) is a double hybrid.", "CCSD(T)": "On restricted Hartree–Fock orbitals, in x2c-TZVPPall, plus MP2's change on going to x2c-QZVPPall with added diffuse functions. Hf to Hg instead have cc-pwCVTZ-PP and cc-pwCVQZ-PP, with core potentials. The valence is correlated, with any shells just under it, and the rest is frozen. It isn't extrapolated to a complete basis.", "thermal_terms": "An ideal gas at 1 bar, of rigid rotors with PBE0-D3(BJ)'s unscaled harmonic vibrations. The entropy of modes under about 100 cm⁻¹ is damped by Grimme's formula. Only one conformer counts, so entropies and free energies of floppy molecules are rough. All the methods share these terms, and the spin–orbit shift.", "charges_and_bond_orders": "Intrinsic charges and spin populations come from the DFT code's own form of intrinsic atomic orbitals, and bond orders are Wiberg–Mayer indices in similar orbitals.", "spin_orbit_coupling": "Only degenerate radicals' first-order lowering is counted, from their PBE0 orbitals, or for a free atom from the DFT code's built-in PBE atom."}, "check_against_measurements": "This kind of step is unchecked, as the check had no such case. On 16 measured enthalpies of reductive elimination (of H2, CH4, SiH4 or a halogen, mostly from groups 13 and 14), ωB97M-V is off by a mean of 11 kJ/mol (3.7%), and passes the marks that were set beforehand.", "check_of_the_search": "Of 139 random reactions that were searched again, with 2.5 times the effort and other random starts, 0 of 263 species and 2 of 32 saddles came out over 4 kJ/mol lower. The largest fall in a barrier was 41 kJ/mol (13%). The reaction enthalpies moved by a mean of 0.1 kJ/mol (0.04%). That leaves out 1 whose repeat hadn't ended.", "products_less_reactants": {"enthalpy_at_298_K_kJ_per_mol": {"ωB97M-V": 58.9, "PBE0-D3(BJ)": 67.0, "r²SCAN-D4": 62.4, "ωB97M(2)": 59.3, "CCSD(T)": 53.8}, "agreement": "The 5 values agree on its sign. They span 13 kJ/mol, or 23% of ωB97M-V's.", "its_parts_kJ_per_mol": {"ωB97M-V electronic energy": 70.1, "spin–orbit shift": 0.0, "PBE0-D3(BJ) zero-point energy": -13.4, "heating to 298 K": 2.2}, "PBE0-D3(BJ)_entropy_at_298_K_J_per_mol_K": 194, "ωB97M-V_Gibbs_energy_at_1_bar_kJ_per_mol": {"298 K": 1, "500 K": -41, "700 K": -83}, "D3(BJ)_dispersion's_part_of_PBE0's_value_kJ_per_mol": 12.8}, "barrier": {"path": "One step, in the reactant's spin, in which a hydrogen moves from the alkyl group's second carbon to the ligand's donor atom, whose bond to that group breaks. No other mechanism was searched, and one may be faster.", "search": "It's the lowest found in 48 tries with the learned potential OrbMol-v2, refined in PBE0-D3(BJ). Only the potential's own saddle, which lies close by, was followed downhill to both sides.", "check_against_measurements": "This kind of step is unchecked, as the check had no such case. A check on 9 measured activation energies (of β-hydride elimination from alkyls of B, Al and Ga, and of the decay of SiH4, Si2H6 and GeH4) missed its marks, as only 5 gave a saddle in PBE0. With ωB97M-V added for such saddles, 9 of the same cases give one, and ωB97M-V is off by a mean of 10 kJ/mol (6.3%), and most on Si2H6, whose saddle lies under its products. Its changes between like molecules are 83% off, and too few are clear for a verdict.", "from_the_separate_reactants_to_the_saddle_without_tunnelling": {"enthalpy_at_298_K_kJ_per_mol": {"ωB97M-V": 258.5, "PBE0-D3(BJ)": 253.5, "r²SCAN-D4": 237.8, "ωB97M(2)": 259.3, "CCSD(T)": 263.6}, "agreement": "The 5 values agree on its sign. They span 26 kJ/mol, or 10% of ωB97M-V's.", "its_parts_kJ_per_mol": {"ωB97M-V electronic energy": 279.2, "spin–orbit shift": 0.0, "PBE0-D3(BJ) zero-point energy": -21.4, "heating to 298 K": 0.7}, "PBE0-D3(BJ)_entropy_at_298_K_J_per_mol_K": 20, "ωB97M-V_Gibbs_energy_at_1_bar_kJ_per_mol": {"298 K": 253, "500 K": 248, "700 K": 244}, "D3(BJ)_dispersion's_part_of_PBE0's_value_kJ_per_mol": 0.7}, "saddle_in_PBE0-D3(BJ)": {"imaginary_wavenumber_cm⁻¹": 1826, "breaking": [{"bond": "C–H", "length_Å": 1.327, "order": 0.45}, {"bond": "O–C", "length_Å": 1.999, "order": 0.37}], "forming": [{"bond": "O–H", "length_Å": 1.316, "order": 0.32}], "moving_hydrogen's_intrinsic_charge_e": 0.34, "centre's_intrinsic_charge_e": 1.38, "atoms_Å": "Al 0.000 0.000 0.000; C 1.147 -3.186 -0.300; C 0.797 -2.296 -1.478; C 2.036 -1.691 -2.112; O -0.109 -1.290 -1.091; H 1.792 -4.012 -0.610; H 1.673 -2.608 0.464; H 0.241 -3.606 0.142; H 0.283 -2.904 -2.233; H 2.578 -1.089 -1.377; H 2.708 -2.469 -2.481; H 1.760 -1.051 -2.952; C 1.880 2.508 1.243; C 1.872 1.108 1.828; C 1.021 1.027 3.083; O 1.441 0.169 0.874; H 0.863 2.811 0.979; H 2.497 2.540 0.343; H 2.279 3.231 1.958; H 2.902 0.835 2.091; H -0.010 1.312 2.857; H 1.023 0.010 3.478; H 1.398 1.698 3.858; C -3.470 -0.607 -0.534; C -3.266 0.856 -0.427; C -3.662 1.600 0.700; O -1.355 0.995 0.140; H -4.457 -0.767 -0.984; H -3.476 -1.074 0.451; H -2.721 -1.085 -1.162; H -3.051 1.382 -1.349; H -4.193 1.078 1.489; H -3.894 2.650 0.570; H -2.349 1.487 0.849"}}, "rates": {"method": "Transition-state theory for this one path, with no tunnelling or recrossing. It's capped where the step or its reverse would outrun the collisions of hard spheres 5 Å across. It's the forward rate alone, in the high-pressure limit, so a small molecule at a reactor's pressure can be far slower, and a surface far faster. The rates aren't checked against measurements, and an error of 10 kJ/mol changes one 8-fold at 300 °C. The methods share their entropies, whose error can be tenfold too, and isn't in the spread.", "200 °C": {"log10_of_the_rate_per_s": {"ωB97M-V": -14.5, "PBE0-D3(BJ)": -13.9, "r²SCAN-D4": -12.2, "ωB97M(2)": -14.6, "CCSD(T)": -15.1}, "spread_across_methods_in_powers_of_ten": 2.8, "in_ωB97M-V": {"set_by": "the saddle", "ΔH_kJ_per_mol": 259, "log10_of_the_prefactor_of_exp(−ΔH/RT)_per_s": 14.1}}, "300 °C": {"log10_of_the_rate_per_s": {"ωB97M-V": -9.4, "PBE0-D3(BJ)": -9.0, "r²SCAN-D4": -7.5, "ωB97M(2)": -9.5, "CCSD(T)": -9.9}, "spread_across_methods_in_powers_of_ten": 2.3, "in_ωB97M-V": {"set_by": "the saddle", "ΔH_kJ_per_mol": 260, "log10_of_the_prefactor_of_exp(−ΔH/RT)_per_s": 14.2}}, "400 °C": {"log10_of_the_rate_per_s": {"ωB97M-V": -5.8, "PBE0-D3(BJ)": -5.4, "r²SCAN-D4": -4.2, "ωB97M(2)": -5.9, "CCSD(T)": -6.2}, "spread_across_methods_in_powers_of_ten": 2.0, "in_ωB97M-V": {"set_by": "the saddle", "ΔH_kJ_per_mol": 260, "log10_of_the_prefactor_of_exp(−ΔH/RT)_per_s": 14.3}}}, "species": [{"species": "Al(OiPr)3", "name": "triisopropoxoaluminium", "formula": "C9H21AlO3", "spin": "singlet", "starts_relaxed": {"by the learned potential": 52, "by DFT, until clearly higher": 2}, "in_PBE0-D3(BJ)": {"bonds_to_the_centre": [{"ligand": "OiPr", "count": 3, "distances_Å": {"Al–O": 1.684}, "bond_order": 0.8, "relaxed_force_constant_N_per_m": 405, "ligand's_intrinsic_charge_e": -0.47}], "angles_degrees": {"O–Al–O": [120]}, "centre's_charge_e": {"intrinsic": 1.41, "Bader": 2.52}, "dipole_moment_D": 0.01, "highest_filled_level_eV": -7.8, "orbital_gap_eV": 7.45, "zero_point_energy_kJ_per_mol": 777.9, "entropy_at_298_K_J_per_mol_K": 552, "strongest_harmonic_infrared_bands_[cm⁻¹,km/mol]": [[1054, 268], [1210, 862], [3016, 128], [3121, 163], [3128, 150]], "atoms_Å": "Al 0.000 0.000 0.000; C 1.163 -3.183 -0.025; C 0.601 -2.482 -1.246; C 1.699 -1.982 -2.166; O -0.249 -1.423 -0.865; H 1.763 -4.049 -0.311; H 1.800 -2.498 0.543; H 0.355 -3.527 0.623; H -0.022 -3.193 -1.802; H 2.344 -1.278 -1.632; H 2.317 -2.808 -2.523; H 1.270 -1.475 -3.032; C 1.911 2.748 0.553; C 2.046 1.453 1.333; C 1.374 1.539 2.690; O 1.533 0.370 0.591; H 0.855 2.984 0.397; H 2.397 2.658 -0.420; H 2.372 3.579 1.090; H 3.113 1.246 1.484; H 0.309 1.756 2.568; H 1.479 0.595 3.227; H 1.817 2.331 3.298; C -2.811 1.042 -1.588; C -2.649 1.025 -0.079; C -3.339 -0.171 0.549; O -1.284 1.054 0.275; H -3.865 1.093 -1.868; H -2.385 0.133 -2.022; H -2.300 1.907 -2.015; H -3.093 1.940 0.330; H -4.411 -0.160 0.339; H -3.202 -0.165 1.632; H -2.921 -1.099 0.148"}}, {"species": "Al(OH)(OiPr)2", "name": "hydroxodiisopropoxoaluminium", "formula": "C6H15AlO3", "spin": "singlet", "starts_relaxed": {"by the learned potential": 56, "by DFT, until clearly higher": 3}, "in_PBE0-D3(BJ)": {"bonds_to_the_centre": [{"ligand": "OH", "count": 1, "distances_Å": {"Al–O": 1.693}, "bond_order": 0.8, "relaxed_force_constant_N_per_m": 407, "ligand's_intrinsic_charge_e": -0.5}, {"ligand": "OiPr", "count": 2, "distances_Å": {"Al–O": 1.681}, "bond_order": 0.8, "relaxed_force_constant_N_per_m": 413, "ligand's_intrinsic_charge_e": -0.47}], "angles_degrees": {"O–Al–O": [120, 121]}, "centre's_charge_e": {"intrinsic": 1.45, "Bader": 2.52}, "dipole_moment_D": 0.35, "highest_filled_level_eV": -7.85, "orbital_gap_eV": 7.31, "zero_point_energy_kJ_per_mol": 555.2, "entropy_at_298_K_J_per_mol_K": 481, "strongest_harmonic_infrared_bands_[cm⁻¹,km/mol]": [[349, 112], [650, 170], [1056, 148], [1210, 452], [1222, 106]], "atoms_Å": "Al 0.000 0.000 0.000; O 0.901 -1.333 0.528; H 1.462 -1.830 -0.061; C -0.088 2.864 -1.815; C -0.519 1.511 -2.348; C -2.029 1.358 -2.346; O 0.086 0.472 -1.611; H 1.000 2.946 -1.820; H -0.445 2.995 -0.790; H -0.495 3.673 -2.425; H -0.158 1.409 -3.378; H -2.500 2.118 -2.973; H -2.313 0.375 -2.727; H -2.416 1.465 -1.329; C -1.921 -0.645 2.729; C -1.251 0.689 2.462; C 0.010 0.864 3.287; O -0.971 0.839 1.088; H -1.238 -1.464 2.488; H -2.820 -0.748 2.119; H -2.206 -0.737 3.779; H -1.953 1.491 2.722; H -0.212 0.822 4.355; H 0.726 0.070 3.055; H 0.475 1.828 3.072"}}, {"species": "propene", "name": "propene", "formula": "C3H6", "smiles": "C=CC", "spin": "singlet"}], "run_times": ["search over shapes, conformers and spins, with the learned potential OrbMol-v2, 3 runs (9 to 34 atoms): 18 to 486 s each on 4 vCPUs (AMD EPYC).", "PBE0-D3(BJ) relaxations and vibrations, in the DFT code (34 atoms): 280 s on 16 vCPUs (AMD EPYC).", "single points in four functionals, with PBE0's charges and bond orders, in the DFT code, 2 runs (34 atoms): 145 to 164 s each on 16 vCPUs (AMD EPYC).", "PBE0-D3(BJ) relaxations and vibrations, in the DFT code (25 atoms): 290 s on 8 vCPUs (AMD EPYC).", "single points in four functionals, with PBE0's charges and bond orders, in the DFT code (25 atoms): 131 s on 8 vCPUs (AMD EPYC).", "PBE0-D3(BJ) relaxations and vibrations, in the DFT code (9 atoms): 12 s on 4 vCPUs (AMD EPYC).", "single points in four functionals, with PBE0's charges and bond orders, in the DFT code (9 atoms): 27 s on 4 vCPUs (AMD EPYC).", "CCSD(T) in a triple-zeta basis, and MP2 in a quadruple-zeta one, in the DFT code, 3 runs (25 to 34 atoms): 28 to 51 s each on one H200.", "CCSD(T) in a triple-zeta basis, and MP2 in a quadruple-zeta one, in the DFT code (9 atoms): 7 s on 8 vCPUs (AMD EPYC).", "search for the saddle point, with the learned potential OrbMol-v2 (34 atoms): 1,117 s on 4 vCPUs (AMD EPYC).", "PBE0-D3(BJ) saddle search and vibrations, in the DFT code (34 atoms): 162 s on 16 vCPUs (AMD EPYC)."]}